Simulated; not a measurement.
{"formula": "Zn3BeSe4", "space_group": "P-43m", "property": "point defect", "of": {"defect": "interstitial Se"}, "method": {"name": "r²SCAN supercell at one k-point, searched from several starting structures in PBEsol, corrected for its size, and set against HSE06's band edges", "program": "VASP 6.6.1, with our DFT code for the band edges and the permittivity, and pydefect 0.10.1 for the correction"}, "notes": ["The remaining notes are on the crystal's structure and ground state.", "The gap in r²SCAN is typically 20 to 30% too narrow, by our tests."], "caution": "Some of these results are doubtful; see the notes after them.", "values": {"host_band_gap_eV": 2.99, "stable_charges": [2, 1, 0, -2], "transition_levels": [{"charges": "+2/+1", "above_valence_band_eV": 0.24, "below_conduction_band_eV": 2.74}, {"charges": "+1/0", "above_valence_band_eV": 0.47, "below_conduction_band_eV": 2.52}, {"charges": "0/-2", "above_valence_band_eV": 2.49, "below_conduction_band_eV": 0.49}], "formation_energy_with_fermi_level_at_valence_band_top_eV": {"+2": 1.76, "+1": 2.0, "0": 2.47, "-2": 7.46}, "formation_energy_with_fermi_level_in_mid_gap_eV": 2.47, "growth_for_these_energies": {"favours_the_defect": "most", "chemical_potentials_from_elements_at_0_K_eV": {"Se": 0.0}, "in_equilibrium_with": ["the phases into which the crystal would decompose, in its place", "elemental Se"]}, "opposite_growth": {"chemical_potentials_from_elements_at_0_K_eV": {"Se": -1.7}, "in_equilibrium_with": ["the phases into which the crystal would decompose, in its place", "elemental Zn", "solid ZnSe from the Materials Project"], "adds_to_formation_energy_eV": 1.7}, "unpaired_electrons": {"+2": 0, "+1": 1, "0": 0, "-2": 0}}, "structure": {"cell": {"a": 5.54}, "sites": [["Zn", "3c", 0, 0.5, 0.5], ["Be", "1a", 0, 0, 0], ["Se", "4e", 0.2367, 0.2367, 0.2367]], "relaxed_in": "r²SCAN", "starting_structure": "a calculated one, made by putting other elements into a structure from the Materials Project or the Crystallography Open Database and relaxing it with the learned potential PET-OMat"}, "ground_state": {"method": "r²SCAN", "program": "our DFT code", "energy_above_hull_meV_per_atom": 17, "magnetic_order": "none"}, "notes_on_the_results": {"notes": ["Charges from +2 to −2 were calculated, in a supercell of 48 atoms whose images lie 9.6 Å apart. There, at one mean-value k-point, away from Γ, VASP relaxed 18 defect structures with PBEsol, and then, with r²SCAN, the best at each charge that the defect held. A relaxation stops, often at its first step in the second functional, once it is predicted to gain under 4 meV more in the first or 8 meV in the second, and that gain is counted. One that runs out of steps may have up to 50 meV left. The size correction (after Kumagai and Oba) uses a static permittivity of 9.0.", "Aligned by the mean electrostatic potential, HSE06's valence-band top lies 0.33 eV below r²SCAN's, and its conduction-band bottom 0.18 eV above r²SCAN's, whose gap is 2.48 eV with the supercell's settings. Unless it is said below, a deep level stays put while those edges move, so its depth changes by that edge's shift.", "The level (0/−2) takes more than one electron at once (negative U), and there the charge −1 lies 0.33 eV higher with its hole self-trapped (and its self-interaction taken out).", "At a charge of −2, it has 6 Zn at 2.48 to 2.78 Å and 2 Se at 3.00 Å. At a charge of 0, it has 1 Se at 2.37 Å and 3 Zn at 2.39 to 2.54 Å, and one Se atom has moved 1.3 Å away from it. At a charge of +1, with one unpaired electron and 65% of the atoms' spin on two Se, it has 1 Se at 2.31 Å and 3 Zn at 2.43 to 2.61 Å, and one Se atom has moved 1.3 Å away from it. At a charge of +2, it has 1 Be at 2.13 Å and 2 Se at 2.40 Å, and one Be atom has moved 1.1 Å away from it.", "These energies put the crystal 17 meV per atom above its competing phases of other formulas, which is within the functional's error, so it is taken as level with them, which narrows the chemical potentials' range or fixes them.", "The following capture's numbers are only for information, and aren't settled, since one of its two states is never stable. At a charge of −1 the defect can capture an electron from the conduction-band bottom, which frees 0.83 eV. The atoms then move, by 11.7 amu^½ Å in mass-weighted distance, and give 1.01 eV to phonons, which is more than that, so it gives off no light. Of that relaxation, 0.14 eV is the correction for the cell's size, mostly for the ions' polarisation beyond it. The motion and its forces are only those within the cell. By the forces that set off that motion, the phonons' mean energy is 22 meV, and so the Huang–Rhys factor is 47. The two states' parabolas cross 0.01 eV up, which is the classical barrier to capture without light. Any error in HSE06's gap passes into these energies. This capture is at the level (−1/−2), 2.16 eV above the valence-band top and 0.83 eV below the conduction-band bottom. That isn't among the levels above, since the state at a charge of −1 misses being stable by 0.33 eV where it comes nearest. In that state the hole traps itself. It is shared by two Se, which close from 3.03 to 2.72 Å and hold 34% and 22% of its orbital.", "That near the valence-band top, and at so high a charge, (+2/+1) may not lie in the gap at all, given the error of the correction for the cell's size.", "With the Fermi level at the valence-band top, the formation energy is 5.30 eV at a charge of −1. By these runs that charge is never stable.", "The level (+2/+1) lies inside r²SCAN's own valence band, and would leave the gap if it moved with that edge to HSE06's. The charge +1 is stable by only 0.11 eV, which is within this method's error, so it may not be stable at all. Each charge's spin was chosen at a k-point that splits degenerate levels, and in PBEsol unless another came close there, so a higher one may be the true one. Only its likeliest places were calculated, so a lower one may have been missed. Only the nearest neighbours are listed, so longer bonds may be left out. HSE06 often makes so wide a gap too narrow, by a few tenths of an eV or, in the widest, by over 2 eV, so levels may lie further from one edge or both than is given, and one just inside the true gap may be missed. The edges' error also passes into the formation energies of charged states, and of those with a shallow or localised carrier."], "on_the_method": {"known_error": "This sort of defect wasn't checked systematically, but donors' levels deeper than 0.1 eV were 0.4 eV from measured ones on average, and anion vacancies' 0.6 eV; formation energies were 0.5 eV off for Schottky and Frenkel pairs, nearly all in halides, and a like calculation of neutral oxygen vacancies was 0.8 eV off."}}, "run_times": {"this_property": ["Our DFT code, r²SCAN single point (8 atoms, 54 k-points): 6 s on 4 vCPUs (AMD EPYC).", "Our DFT code, HSE06 single point (8 atoms, 54 k-points): 13 s on 16 vCPUs (AMD EPYC).", "Our DFT code, r²SCAN single point with band energies (8 atoms, 108 k-points, bands at 4 k-points): 8 s on 4 vCPUs (AMD EPYC).", "Our DFT code, r²SCAN DFPT Γ-point phonons, permittivity and Born charges with their ground state (8 atoms, 5×5×5 k-mesh, further k-points of its own for the field's response): 22 s on 16 vCPUs (AMD EPYC).", "pydefect, finite-size charge corrections, 26 runs: 2 to 4 s each on 4 vCPUs (AMD EPYC), summing to 86 s.", "Its runs, timed or not, include those on the perfect crystal, and any on an element, but not those behind its hull of competing phases."]}}